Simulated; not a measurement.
{"film": "amorphous In–Ga–Zn oxide (In:Ga:Zn = 10:1:1)", "defect": "an oxygen vacancy", "method": "Plane-wave PAW DFT in VASP 6.6.1, with the potentials In_d, Ga_d_GW, Zn, O and H, at 450 eV, in a periodic amorphous cell of about 72 metal atoms, made self-consistent at the one k-point (¼, ¼, ¼). Each run begins with a rough one in PBEsol, which in a charged cell gives a BRMIX warning, as it starts from neutral atoms. Every run is a single point at a structure that r²SCAN relaxed in our DFT code, in a cell that a learned potential had quenched. A defect's structure is a minimum from a search about one site. It needn't be the lowest there, nor its charge the stable one. The cell has one defect for about 100 O, and a uniform background cancels any charge. Its O are matched to the perfect film's by the least movement, which also names any vacant site, and a distance from the defect is from the nearest of that site and its H. r²SCAN and LAK are meta-GGAs, and HSE06 is a screened hybrid. A shift is a core electron's binding energy, as XPS sees it, less its element's mean in the perfect cell. An initial-state shift has no hole, and is that of the depth of r²SCAN's 1s level, for the metals too. A shift with the hole comes from the cost in total energy of taking an electron from one atom's O 1s, In 3d, Ga 2p or Zn 2p shell and out of the cell, while the valence electrons relax, without spin, and the atoms and the other core electrons are held. That cost less the 1s level's depth is set against its mean over eight O, or two atoms of that metal, drawn at random from the perfect cell, and the difference is added to the initial-state shift. A defect's cell is aligned with the perfect one on the levels of the half of the atoms that lie furthest from the defect. The atoms described are any hydroxyl's O, the nearest metal to any H on metal and, where electrons are trapped, the nearby metal or pair of metals whose spheres gain most s electrons in r²SCAN. Beside an H, those must also match the metals that hold the electrons in our DFT code. If that leaves no O or no metal, the most changed one is added, which is that within 4 Å whose 1s level the defect moves most, up or down. In, Ga and Zn count as bonded to O within 2.65, 2.35 and 2.5 Å, and to H within 2.45, 2.2 and 2.25, and H to O within 1.3.", "film's_making": "The film is modelled by 7 cubic, periodic and stoichiometric cells of 177 atoms, with no surface and no hydrogen of their own. A learned potential cooled each from a melt, at 30 K/ps from 1,900 to 700 K, at no pressure. Most compositions were cooled more slowly, but those like this one then tend to crystallise. 1 more of this film's cells was dropped for beginning to crystallise. r²SCAN relaxed the cells to zero pressure, though a cube keeps a shear stress of about 1 GPa, and aged them: it put a vacancy (neutral, and +2) or a proton at each O, or a hydride beside each metal atom, relaxed, undid that and relaxed again, and kept any form that was over 0.04 eV lower with no O–O or metal–metal bond. A wider search can still find lower ones. A sputtered or ALD film isn't made so, and its structure may differ.", "known_errors": "An initial-state shift can have the wrong sign beside a defect: in our first 450 or so defects, r²SCAN's hole added 0.4 to 1.0 eV at a hydroxyl, and took 0.3 to 1.0 eV from a metal with trapped electrons, 0.2 ± 0.1 from a hydride's metal and 0.1 ± 0.2 from an O beside a vacancy. Beside a charged defect that was alone, with no free carriers, the shifts would be roughly 0.2 eV higher for each positive charge and lower for each negative one, which can be 100% of them, and that isn't added. The few drawn atoms leave the zero of the shifts with a hole unsure by about 0.04 eV, or 8% of a shift of 0.5 eV. In five defects' cells, a cutoff of 600 eV or four k-points moved r²SCAN's shifts by at most 0.01 eV, or 2% of their mean size. Between gases, such shifts were within about 5% of those of PySCF with all electrons, though each metal had only two or three gases. No larger cell was tried, and no second code has repeated a film.", "lab_check": "Against hydroxyls' measured O 1s shifts in eight crystalline hydroxides and oxyhydroxides, r²SCAN's were 14% (0.16 eV) off on average, mostly too small, which passes our bar of 25%. LAK's and HSE06's were 12% off. In amorphous InGaZnO₄, ZnGa₂O₄ and ZnAl₂O₄, seven separations of O 1s from a metal's line, less the same in that metal's own oxide, were 92% (0.23 eV) off in r²SCAN, which misses that bar, though the sources themselves scatter by 0.1 to 0.3 eV. The shifts of metal–metal bonds in GaSe and InSe had the right sign and were 33% too small, but are too few for a test. No shift at a vacancy or a hydride was checked.", "series": "XPS shifts: oxygen vacancies in amorphous In–Ga–Zn oxide (In:Ga:Zn = 10:1:1)", "cell": {"name": "cell 4, site 123", "atoms_with_no_defect": "In60 Ga6 Zn6 O105", "side_Å": 13.36, "film's_density_g/cm³": 6.57}, "charge": "+2", "metals_about_the_vacant_site_in_the_perfect_film": "In4", "atoms_within_4_Å_of_the_defect_or_described_below,_by_their_numbers_in_this_cell,_xyz_in_Å": "the vacant site: 0.00 0.00 0.00; O 124: -0.70 -0.09 -1.20; In 30: -0.75 2.01 -0.07; In 28: -1.88 -1.41 -0.10; O 92: 1.17 1.88 0.91; In 18: 0.92 -1.19 -2.06; In 3: 1.20 0.15 2.29; O 121: 1.90 -1.50 1.37; O 106: -1.82 -1.18 1.95; O 75: -0.49 2.54 -2.06; O 110: -0.46 0.92 3.23; O 154: -2.84 1.82 0.38; Zn 71: -1.36 0.97 -2.97; O 172: 1.56 -2.82 -1.11; O 113: -1.14 -3.29 0.46; O 95: 1.92 0.10 -3.32; In 11: -2.47 0.41 3.07", "atoms": [{"line": "O 1s of atom 124", "is": "the most changed O within 4 Å", "neighbours_(and_how_many_O_each_metal_has)": "In at 2.09 Å (5 O), In at 2.13 Å (4 O), Zn at 2.17 Å (4 O), In at 2.39 Å (5 O)", "from_the_defect_Å": 1.39, "in_the_perfect_film": "Zn at 1.98 Å (4 O), Zn at 1.99 Å (5 O), In at 2.13 Å (5 O), In at 2.14 Å (5 O)", "moved_from_there_Å": 1.33, "initial-state_shift_in_r²SCAN_eV": 1.26, "of_which_the_change_from_the_perfect_film_eV": 1.08, "shift_with_the_hole_eV": {"r²SCAN": 1.12, "LAK": 1.16, "HSE06": 1.19}}, {"line": "In 3d of atom 28", "is": "the most changed metal within 4 Å", "neighbours": "O at 2.06, 2.08, 2.09, 2.09 and 2.38 Å; nearest metal In at 3.11 Å", "from_the_defect_Å": 2.36, "in_the_perfect_film": "O at 2.08, 2.11, 2.12, 2.14 and 2.17 Å; nearest metal In at 3.16 Å", "moved_from_there_Å": 0.22, "initial-state_shift_in_r²SCAN_eV": 0.29, "of_which_the_change_from_the_perfect_film_eV": 0.49, "shift_with_the_hole_eV": {"r²SCAN": 0.29, "LAK": 0.29, "HSE06": 0.32}}], "other_atoms_within_4_Å": {"columns": "the atom (and its neighbours), its distance from the defect in Å, its initial-state shift in r²SCAN, and the change in that from the perfect film, in eV", "rows": ["In 30 (5 O) 2.14 0.55 0.36", "O 92 (In4) 2.39 0.59 0.42", "In 18 (4 O, was 5 O) 2.54 0.67 0.31", "In 3 (5 O) 2.59 0.12 0.09", "O 121 (In3) 2.79 -0.21 0.26", "O 106 (In3) 2.92 -0.33 0.29", "O 75 (In3Zn) 3.31 0.46 -0.07", "O 110 (In3) 3.38 -0.27 0.07", "O 154 (In3) 3.39 0.22 0.22", "Zn 71 (4 O) 3.41 0.71 0.43", "O 172 (In3) 3.41 0.17 0.16", "O 113 (In3Ga) 3.51 -0.09 0.12", "O 95 (In3Zn) 3.84 0.50 0.14", "In 11 (5 O) 3.96 -0.14 0.04"]}, "initial-state_shifts_in_r²SCAN_of_the_cell's_104_O": {"mean_change_from_the_perfect_film_of_the_10_within_4_Å_eV": 0.27, "greatest_eV": {"here": 1.26, "at_the_same_sites_in_the_perfect_film": 0.85}, "number_over_+0.8_eV": {"here": 3, "at_the_same_sites_in_the_perfect_film": 1}}, "rough_addition_to_the_shifts_beside_the_defect_if_it_were_alone,_with_no_background_or_free_carriers,_as_a_point_charge_in_the_film's_calculated_static_permittivity_eV": 0.34, "mean_seconds_for_one_hole_on_16_vCPUs,_with_the_last_two_starting_from_r²SCAN's_orbitals": {"the start in PBEsol": 366, "r²SCAN": 584, "LAK": 893, "HSE06": 3480}, "run_times": ["r²SCAN ground state, with core levels and field gradients, in VASP, 2 runs (176 to 177 atoms): 661 to 759 s each on 16 vCPUs (Intel Xeon).", "single points with a core hole in r²SCAN, then LAK, then HSE06, in VASP, 2 runs (176 atoms): 4,388 to 6,262 s each on 16 vCPUs (AMD EPYC, Intel Xeon).", "LAK ground state, with core levels and field gradients, in VASP (176 atoms): 1,096 s on 16 vCPUs (AMD EPYC).", "HSE06 ground state, with core levels and field gradients, in VASP (176 atoms): 3,139 s on 16 vCPUs (Intel Xeon)."]}